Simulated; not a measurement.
{"formula": "Mg2CoF6", "space_group": "R3", "property": "band gap and magnetic moments under pressure", "method": {"name": "r²SCAN+U (U = 2.3 eV on Co), from cells of slightly less and more volume with the shape and atoms relaxed, at 0 K", "program": "dft", "known_error": "In our tests of r²SCAN on nine mostly stiff crystals without moments, the gap's dE/d ln V was on average 1.0 eV from the measured one and its dE/dP 7 meV per GPa, though a soft crystal's error per GPa can be many times that, and those tests say nothing of a magnet's slopes."}, "notes": ["The remaining notes are on the crystal's structure and ground state.", "In our tests on five chlorides and bromides, the gap in r²SCAN with a U was up to 1.5 eV too narrow. We have tested no fluoride, whose gap may be several eV too narrow.", "r²SCAN+U can choose the wrong magnetic order, or give one to a crystal that really has none."], "caution": "Some of these results are doubtful; see the notes after them.", "values": {"gap_slope_with_pressure_meV_per_GPa": -3.7, "gap_slope_with_log_volume_eV": 0.25, "least_direct_gap_slope_with_log_volume_eV": 0.39, "log_moment_slope_with_log_volume": -0.01, "hydrostatic_bulk_modulus_GPa": 66.9}, "structure": {"cell": {"a": 5.173, "c": 13.943}, "sites": [["Mg", "3a", 0, 0, 0], ["Mg", "3a", 0, 0, 0.198], ["Co", "3a", 0, 0, 0.5049], ["F", "9b", 0.0115, 0.3399, 0.5916], ["F", "9b", 0.0308, 0.6286, 0.7666]], "relaxed_in": "r²SCAN+U (U = 2.3 eV on Co)", "starting_structure": "a calculated one from the Alexandria database"}, "ground_state": {"method": "r²SCAN+U", "program": "dft", "energy_above_hull_meV_per_atom": 85, "band_gap_eV": 4.11, "magnetic_order": "ferromagnetic", "kind_of_order_is_decided_in_this_method": false}, "notes_on_the_results": {"notes": ["With 2% less and more volume (steps of 0.02 in ln V), and the shape and atoms relaxed, in the same magnetic order, the pressure changes by +1.38 and −1.29 GPa, which is a bulk modulus of 66.9 GPa. Each 1% of volume changes a by 0.33% and c by 0.33%.", "The r²SCAN+U gap changes by −5 meV when squeezed and by +5 meV when stretched, so dE/d ln V is 0.25 eV and dE/dP is −3.7 meV per GPa.", "The least direct gap changes by −8 meV when squeezed and by +8 meV when stretched, so its dE/d ln V is 0.39 eV and its dE/dP is −5.8 meV per GPa.", "The integral of the spin density's size, which is 0.34 μB per atom, changes by +0.02% when squeezed and by −0.02% when stretched, so d ln m/d ln V is −0.01. The net moment doesn't change.", "A slope of under 1 eV in the volume is within the method's error, so even its sign is unsure.", "The remaining notes are on the crystal's structure and ground state.", "The magnetic order is undecided, since the lowest states are too close to rank with confidence."]}, "run_times": {"this_property": ["r²SCAN+U relaxation in a fixed cell, 5 runs (9 atoms, 7×7×7 k-mesh, spin-polarised): from 13 s (2 steps) to 23 s (5 steps) on 16 vCPUs (AMD EPYC), summing to 83 s.", "r²SCAN+U single point with band energies, 3 runs (9 atoms, 7×7×7 k-mesh, spin-polarised): from 13 s (bands at 42 k-points) to 13 s (bands at 53 k-points) on 16 vCPUs (AMD EPYC), summing to 39 s.", "Together these used 33 vCPU-minutes."]}}